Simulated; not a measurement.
{"formula": "Sc3Ag2Au", "space_group": "P4/mmm", "property": "orbital make-up of the electronic states", "method": {"name": "r²SCAN, with Löwdin's projections of the states", "program": "our DFT code", "known_error": "In our tests on 61 crystals, our DFT code and VASP agreed within 0.05 eV on a centre and 1 point on a share nine times in ten, but another choice of orbitals often changes a share by 10 to 60% of itself, and typically moves a centre by 0.1 eV, or by 0.3 for an early metal's d and 0.7 for a metal's p."}, "notes": ["Our DFT code projects the states on free atoms' orbitals, made orthogonal by Löwdin's method, and our own script averages over energy, so counts and shares are approximate.", "A shell's centre is the mean energy of the middle 80% of its filled states, over all its element's atoms, and its marks are the means around their 10% and 90% points. Its count includes its share of the bonds, so a formally empty shell has one too.", "Energies are from the Fermi level, and states are counted down to −12 eV, or −17 for Sc 3d. A shell may have gaps between its marks, so its centre is a mean and needn't be a level. Weight in a distant band can pull a mark far out, and the centre too.", "Densities of states are of both spins, and are converged to about 5%, except beside narrow peaks and in dips. Those at the Fermi level are averaged over about 0.1 eV, so beside a steep edge they take in its tail.", "The rest of the states lies in shells that aren't named, such as most elements' outer s, or in no orbital, as between the atoms. Most metals' empty p shells aren't projected on, so their neighbours' counts and shares take in part of that weight.", "The d shell of Sc is wide enough to take in part of the neighbours' states, so its weight in the filled states and at the Fermi level can be too high.", "These states are calculated without spin–orbit coupling, which would split Au 5d."], "structure": {"cell": {"a": 3.409, "c": 10.181}, "sites": [["Sc", "1a", 0, 0, 0], ["Sc", "2g", 0, 0, 0.3372], ["Ag", "2h", 0.5, 0.5, 0.1674], ["Au", "1d", 0.5, 0.5, 0.5]], "relaxed_in": "r²SCAN", "starting_structure": "a calculated one from the Alexandria database"}, "values": {"filled_shells": {"Sc 3d": {"electrons_per_atom": 1.9, "centre_eV": -2.0, "lower_mark_eV": -5.6, "upper_mark_eV": -0.2}, "Ag 4d": {"electrons_per_atom": 9.7, "centre_eV": -5.34, "lower_mark_eV": -5.8, "upper_mark_eV": -4.6}, "Au 5d": {"electrons_per_atom": 9.6, "centre_eV": -5.26, "lower_mark_eV": -6.0, "upper_mark_eV": -4.2}}, "states_at_the_fermi_level_per_eV_per_atom": 0.64, "mean_states_per_eV_per_atom_in_ranges_from_the_fermi_level": {"−1.5 to 0 eV": 0.58, "−0.3 to 0 eV": 0.64, "0 to 0.3 eV": 0.76, "0 to 1.5 eV": 1.16}, "shares_at_the_fermi_level_percent": {"Sc 3d": 65, "Ag 4d": 3, "Au 5d": 2, "the rest": 30}, "states_at_the_fermi_level_per_eV_per_atom_of_its_element": {"Sc 3d": 0.83, "Ag 4d": 0.063, "Au 5d": 0.085}}, "ground_state": {"method": "r²SCAN", "program": "our DFT code", "energy_above_hull_meV_per_atom": 34, "magnetic_order": "none"}, "notes_on_the_results": {"notes": ["Within 1.5 eV of the Fermi level the density of states, per eV and atom and averaged over about 0.1 eV, is highest (1.98) at +0.55 eV. It stays above half of that from +0.28 to +0.78 eV. Within 1.5 eV of the Fermi level it is lowest (0.26) at the lower end of that range."]}, "run_times": {"this_property": ["Our DFT code, r²SCAN single point with density of states (6 atoms, 400 k-points, 2,527-point k-mesh for the density of states): 31 s on 4 vCPUs (AMD EPYC)."]}}